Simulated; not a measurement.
{"formula": "Sc5Ni2Cu", "space_group": "I4/mcm", "property": "Bader charges", "method": {"name": "r²SCAN, with Bader's analysis of the density", "program": "our DFT code", "known_error": "In our tests on over 100 crystals, our DFT code's and VASP's mean charges of an element differed by 0.01 e in the median, and by about 0.3 e at most, in perchlorates, where our DFT code's match a calculation with all the electrons."}, "notes": ["A Bader charge is not an oxidation state: in a salt it's usually smaller, and in an alloy it also counts how the atoms share the space.", "Our own script averages the atoms' charges, and gives any maximum of the density on a bond between two like atoms of a non-metal or metalloid to those atoms.", "Electrons between the atoms, as in an electride, count as an atom's unless the density has a maximum there."], "caution": "The crystal's structure or ground state is in some doubt; see the notes after the results.", "values": {"mean_charges_e": {"Sc": 1.31, "Ni": -2.13, "Cu": -2.18}, "mean_basin_volumes_Å3": {"Sc": 13.4, "Ni": 25.1, "Cu": 30.3}, "electrons_outside_the_atoms_per_formula_unit": 0.1}, "structure": {"cell": {"a": 7.114, "c": 11.722}, "sites": [["Sc", "4c", 0, 0, 0], ["Sc", "16l", 0.1608, 0.6608, 0.1414], ["Ni", "8h", 0.3704, 0.8704, 0], ["Cu", "4a", 0, 0, 0.25]], "relaxed_in": "r²SCAN", "starting_structure": "a calculated one from the Alexandria database"}, "ground_state": {"method": "r²SCAN", "program": "our DFT code", "energy_above_hull_meV_per_atom": 34, "magnetic_order": "ferromagnetic", "kind_of_order_is_decided_in_this_method": false}, "notes_on_the_results": {"notes": ["The density has maxima away from the nuclei, whose 0.10 electrons per formula unit belong to no atom.", "The remaining notes are on the crystal's structure and ground state.", "The magnetic order is undecided, since the lowest states are too close to rank with confidence. DFT often gives a metal weak moments that the real one lacks, so this one's may not be real."]}, "run_times": {"this_property": ["Our DFT code, r²SCAN single point with Bader charges (16 atoms, 7×7×7 k-mesh, spin-polarised): 94 s on 16 vCPUs (Intel Xeon)."]}}